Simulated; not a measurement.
{"formula": "Ba2CrF6", "space_group": "Cmce", "property": "lattice thermal conductivity", "of": {"temperature_K": 300}, "method": {"name": "harmonic phonons by finite displacements in r²SCAN+U", "program": "Our DFT code for the forces and phonopy 4.13 for the interpolation, with our own scripts for the force constants and sums", "known_error": "In our tests of r²SCAN, 11 of 136 crystals with a measured structure had an imaginary mode, and in 7 crystals whose lowest mode was at 20i to 73i cm⁻¹, VASP's lay within 9 cm⁻¹ of it."}, "notes": ["The remaining notes are on the crystal's structure and ground state.", "In our tests on five chlorides and bromides, the gap in r²SCAN with a U was up to 1.5 eV too narrow. We have tested no fluoride, whose gap may be several eV too narrow.", "r²SCAN+U can choose the wrong magnetic order, or give one to a crystal that really has none."], "caution": "Some of these results are doubtful; see the notes after them.", "structure": {"cell": {"a": 15.962, "b": 5.915, "c": 5.991}, "sites": [["Ba", "8d", 0.3468, 0, 0], ["Cr", "4a", 0, 0, 0], ["F", "8d", 0.1224, 0, 0], ["F", "8e", 0.25, 0.2481, 0.25], ["F", "8f", 0, 0.199, 0.6483]], "relaxed_in": "r²SCAN+U (U = 1 eV on Cr)", "starting_structure": "a calculated one from the Alexandria database"}, "values": {"conductivity_W_per_m_K": null}, "ground_state": {"method": "r²SCAN+U", "program": "our DFT code", "energy_above_hull_meV_per_atom": 34, "magnetic_order": "ferromagnetic", "kind_of_order_is_decided_in_this_method": false}, "notes_on_the_results": {"notes": ["No conductivity was calculated, since the Boltzmann equation needs every phonon to be real.", "There are imaginary modes at 2 of the 6 wavevectors that were calculated. The lowest calculated mode is 47i cm⁻¹ at Γ. It has 75% of its kinetic energy on F and 25% on Ba. F moves furthest. So the crystal would distort at 0 K, unless zero-point motion prevents it. Heat can make such a structure stable, which harmonic phonons can't show.", "The remaining notes are on the crystal's structure and ground state.", "The lowest calculated mixture of competing phases rests on the fitted energy of Cr, with which that metal's compounds are usually off by 0.1 eV for each of its atoms, and seldom by over 0.3. Alloys and other metal-rich compounds of Cr are left out in r²SCAN+U, and one of them might lower the mixture.", "The magnetic order is undecided, since the lowest states are too close to rank with confidence."]}, "run_times": {"this_property": ["Our DFT code, r²SCAN+U single point, 76 runs (spin-polarised): from 18 s (18 atoms, 96 k-points) to 80 s (36 atoms, 48 k-points) on 16 vCPUs (AMD EPYC), summing to 70 min.", "Our DFT code, PBEsol+U single point, 5 runs (18 atoms, spin-polarised): from 12 s (36 k-points) to 40 s (160 k-points) on 4 vCPUs (AMD EPYC), summing to 92 s.", "Our DFT code, PBEsol+U search for the lowest filling of the orbitals, 2 runs (18 atoms, 15 k-points, spin-polarised, light settings): 9 s each on 4 vCPUs (AMD EPYC).", "Our DFT code, PBEsol+U relaxation (18 atoms, 36 k-points, spin-polarised, 6 steps): 12 s on 16 vCPUs (AMD EPYC).", "Our DFT code, PBEsol+U single point with band energies, 2 runs (18 atoms, 160 k-points, spin-polarised): 15 s (bands at 13 k-points) and 28 s (bands at 64 k-points) on 16 vCPUs (AMD EPYC).", "Our DFT code, PBEsol+U DFPT permittivity and Born charges with their ground state (18 atoms, 75 k-points, further k-points of its own for the field's response, spin-polarised): 34 s on 16 vCPUs (AMD EPYC).", "phonopy, phonon spectrum and thermal properties from given force constants (18 atoms): 6 s on 4 vCPUs (AMD EPYC).", "phonopy, phonon density of states from given force constants (18 atoms): 3 s on 4 vCPUs (AMD EPYC).", "Together these used 19 vCPU-hours."]}}